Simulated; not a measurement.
{"formula": "Cs2RbIrBr6", "space_group": "Fm-3m", "property": "Bader charges", "method": {"name": "r²SCAN+rVV10, with Bader's analysis of the density", "program": "our DFT code", "known_error": "In our tests on over 100 crystals, our DFT code's and VASP's mean charges of an element differed by 0.01 e in the median, and by about 0.3 e at most, in perchlorates, where our DFT code's match a calculation with all the electrons."}, "notes": ["A Bader charge is not an oxidation state: in a salt it's usually smaller, and in an alloy it also counts how the atoms share the space.", "Our own script averages the atoms' charges, and gives any maximum of the density on a bond between two like atoms of a non-metal or metalloid to those atoms.", "The values leave out spin–orbit coupling.", "The remaining notes are on the crystal's structure and ground state.", "In our tests on compounds of Rh, Ir, Pd, Pt or Au with oxygen or a halogen, the gap in r²SCAN+rVV10 was typically 30 to 50% narrower than HSE06's, which may itself be too wide.", "With spin–orbit coupling a gap in r²SCAN+rVV10 is usually too narrow, so it needn't be nearer the real one than the gap without."], "values": {"mean_charges_e": {"Cs": 0.87, "Rb": 0.82, "Ir": 0.74, "Br": -0.55}, "mean_basin_volumes_Å3": {"Cs": 42.1, "Rb": 25.1, "Ir": 16.2, "Br": 38.6}}, "structure": {"cell": {"a": 11.262}, "sites": [["Cs", "8c", 0.25, 0.25, 0.25], ["Rb", "4a", 0, 0, 0], ["Ir", "4b", 0.5, 0.5, 0.5], ["Br", "24e", 0.2791, 0, 0]], "relaxed_in": "r²SCAN+rVV10", "starting_structure": "a calculated one from the Alexandria database"}, "ground_state": {"method": "r²SCAN+rVV10", "program": "our DFT code", "energy_above_hull_meV_per_atom": 34, "magnetic_order": "none"}, "run_times": {"this_property": ["Our DFT code, r²SCAN+rVV10 single point with Bader charges (10 atoms, 5×5×5 k-mesh): 29 s on 4 vCPUs (Intel Xeon)."]}}